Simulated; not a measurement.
{"series": "Si on the Ga site of GaN in a stack of Si₃N₄ on the polar faces of GaN, by its depth at interface 2, the N face, (000-1), of GaN under Si₃N₄", "what_changes": "its depth, and with it the local bonds and strain, and the potential of any built-in field, which in a glass is an accident of this small cell", "about": "These values are gathered from the members' own records, and the series may have further members that aren't given here. A pair of members is compared in the methods that have both. The methods disagree on it if two put it in opposite orders, each by more than any stated margin, and it's otherwise too close to tell if one is within that margin. Signs are counted likewise. A percentage is null where the mean size is within the margin. Agreement between methods doesn't show that they're right.", "quantities": [{"quantity": "the formation energy of charge +1, in eV, with atoms exchanged with their elements and the Fermi level at the valence edge of GaN", "methods_and_checks": ["Plane-wave PAW DFT, with waves that fade out about a cutoff of 510 eV and end at 561, the one k-point (¼, ¼, ¼) and 0.01 eV of Gaussian smearing. The meta-GGA r²SCAN and the screened hybrid HSE06 each relaxed all the atoms, at a fixed lattice. Each cell is a periodic stack of 200 to 350 atoms or so, and a charge's images are corrected for in a model of layered dielectrics. Each charge has the lowest form that a search found near that site with the charge kept at the defect. Where a level lies outside the stack's gap, one of its charges is only metastable, and may lie several eV over a form that gives its carrier to the bands. A layer's band edges are calculated apart, in the same functional on a k-mesh, and lined up by the potential at its inner atoms. They are the bulk material's, and lack a thin layer's confinement, though a monolayer's are those of the lone sheet. A crystal's have r²SCAN's shift from spin–orbit coupling, which nothing else has, and a glass's lie in the tails of its bands. Against 10 measured levels of dangling bonds at Si and SiC under SiO₂, HSE06 was 0.58 eV off on average (28% of the gap). That failed our check, as it did no better between like cases than predicting no change. On Si its +1/0 levels were on average 0.31 eV too low (28%), and its 0/−1 levels 0.13 eV too high (12%). On SiC those of a C adatom over a second-layer C, which may not be the measured centre, were 2.01 eV too high (62%). On the hollow site, which was tried afterwards, its +1/0 level was 0.43 eV too low (13%), and its 0/−1 level 0.92 eV too high (28%). Against 46 measured levels of main-group defects in bulk crystals, placed in the middle of such stacks' channels, HSE06 gave a value for 43, and was 0.13 eV off on average (7% of the gap). That missed our marks, but beat predicting no change between like cases. Against 24 measured levels of transition metals placed likewise, HSE06 was 0.18 eV off on average (13% of the gap). That passed our check. Against 9 measured levels in insulators, which are less surely assigned, HSE06 gave a value for 7, and was 0.54 eV off on average (8% of the insulator's calculated gap), mostly too low. That missed our marks, but beat predicting no change between like cases. Against 36 measured valence offsets at insulators, HSE06 was 0.73 eV off on average (36% of their size), mostly too low. That missed our marks, but beat predicting no change between like cases. HSE06's isotropic hyperfine couplings were a median of 22% from 9 measured ones. That missed our marks, but beat predicting no change between like cases."], "members": [{"member": "1.5 Å into the GaN from interface 2, the N face, (000-1), of GaN under Si₃N₄ (at Ga18, which was bonded to four N)", "HSE06": -3.65, "HISS": -3.98, "r²SCAN": -3.04}, {"member": "4.0 Å into the GaN from interface 2, the N face, (000-1), of GaN under Si₃N₄ (at Ga50, which was bonded to four N)", "HSE06": -3.32, "HISS": -3.64, "r²SCAN": -2.73}, {"member": "5.9 Å into the GaN from interface 1, the Ga face, (0001), of GaN under Si₃N₄ (at Ga78, which was bonded to four N)", "HSE06": -3.35, "HISS": -3.7, "r²SCAN": -2.75}], "agreement": {"margin": 0.05, "all methods": {"on_each_member's_sign": {"agree": 3, "disagree": 0}, "on_each_pair's_order": {"agree": 2, "disagree": 0, "too_close_to_tell": 1}}, "HISS against HSE06": {"on_each_member's_sign": {"agree": 3, "disagree": 0}, "on_each_pair's_order": {"agree": 2, "disagree": 0, "too_close_to_tell": 1}, "mean_difference": -0.333, "mean_absolute_difference_as_percent_of_the_mean_size": 9.7, "mean_absolute_difference_in_changes_between_members_as_percent_of_their_mean_size": 9.1}, "r²SCAN against HSE06": {"on_each_member's_sign": {"agree": 3, "disagree": 0}, "on_each_pair's_order": {"agree": 2, "disagree": 0, "too_close_to_tell": 1}, "mean_difference": 0.6, "mean_absolute_difference_as_percent_of_the_mean_size": 17.4, "mean_absolute_difference_in_changes_between_members_as_percent_of_their_mean_size": 6.1}}}]}